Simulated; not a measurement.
{"material": "P4₂/nmc ZrO₂(101) on Fm-3m Ir(111)", "what": "A dielectric film's permittivity, and the inverse capacitance of its ideal interface, calculated in r²SCAN+rVV10", "check_against_measurements": "The interface capacitance from this method failed its check against measurements, so it is only an ideal, abrupt interface's and shouldn't be taken for a real device's. On six measured capacitors it did worse than guessing, being about 60 m²/F too low for two of amorphous Al₂O₃, for which sapphire stood in, and from 7 too low to 9 too high for the others. The permittivities were far better than guessing, but also missed the bars that were set beforehand: the static one through a few crystals with soft modes, and the electronic one narrowly.", "cell": {"method": "Both lattices are from r²SCAN+rVV10 in VASP, and the electrode is strained to fit the film. This is the pair's smallest fit, whose faces needn't be those that would grow. The learned potential PET-MAD, with D3's dispersion, relaxed 32 placings and chose the endings and how the two lie. r²SCAN+rVV10 in our DFT code then relaxed the stack to 0.01 eV/Å, within any symmetry that it nearly had, and with the electrode's last 3 Å held where that potential left it. The DFT runs have no spin. It wasn't searched for unstable modes, and nothing tests whether the two would react.", "film": {"bulk_lattice_lengths_A": [3.596, 3.596, 5.201], "atoms": 96, "thickness_between_outer_atoms_A": 22.4, "plane_at_the_interface_before_relaxing": "4 O"}, "electrode": {"bulk_lattice_lengths_A": [3.833, 3.833, 3.833], "atoms": 35, "thickness_between_outer_atoms_A": 8.8, "plane_at_the_interface_before_relaxing": "7 Ir", "strain_in_the_plane": "+1.8% and +0.3%"}, "shortest_distance_across": "2.07 Å, from the electrode's Ir to the film's O"}, "definitions": "The permittivity is along the film's normal. For a film of thickness t, 1/C per area is t/(ε ε₀) plus this one interface's inverse capacitance, and a capacitor's other interface adds its own. t counts from where the film would begin if all its atoms had the density of its middle, and each Å by which that plane is moved into the film adds 11.29/ε m²/F. A negative value only means that the film acts thinner than t. The added oxide thickness is the same quantity in Å of SiO₂. The electrode's imperfect screening is included. A small part of that, the Fermi level's rise within its bands, was worked out from its levels outside the program. Here t counts from 1.42 Å above the electrode's highest atom. Our DFT code's own output counts t from the input's dielectric_boundary, midway between the two sides, and lacks that small part, so it prints another value.", "with_relaxed_ions": {"method": "r²SCAN+rVV10, on 4×4 k-points with 0.15 eV of Gaussian smearing. A charged sheet over the film draws in 3×10¹² electrons per cm², and the values come from a straight line through the potential's change in the film. The ions relax in its field, at 0 K, with the film free along its normal and in shear but clamped in its plane. Constant forces cancel those that the first relaxation left.", "program": "Our DFT code (PAW, 500 eV)", "known_error": "The permittivity was a median of 4% from measurements at room temperature, on 39 crystals, but four of the five measured above 30 came out 18 to 110% too high. The inverse capacitance failed its check, and in trials on about 40 stacks a thicker film, a tighter relaxation or an electrode's finer k-mesh moved it by up to 0.8 m²/F, but for one that then fell into another structure.", "warnings": ["Some of these results are doubtful; see the notes after them."], "errors_from_the_lines_bend_and_any_leak_alone": {"permittivity": 1.0, "inverse_capacitance_m2_per_F": 0.07}, "static_permittivity": 47.3, "inverse_interface_capacitance_m2_per_F": 0.6, "added_oxide_thickness_A": 0.2, "notes_on_the_results": {"warnings": ["The gate stack's results may be inaccurate because the permittivity varies by 2.5% near the middle of the film. Use a thicker film of one material.", "So high a permittivity rests on a soft mode, and is very sensitive to the lattice and the temperature."]}}, "with_frozen_ions": {"method": "r²SCAN+rVV10, on 4×4 k-points with 0.15 eV of Gaussian smearing. A charged sheet over the film draws in 3×10¹² electrons per cm², and the values come from a straight line through the potential's change in the film. The ions are frozen.", "program": "Our DFT code (PAW, 500 eV)", "known_error": "The permittivity was 5% too high on average, against 36 measured crystals. This inverse capacitance wasn't compared with measurements. A k-mesh twice as fine moved it by up to 0.3 m²/F on ten electrodes. VASP repeated it within 0.5 on five of the six stacks that had a value in both codes.", "errors_from_the_lines_bend_and_any_leak_alone": {"permittivity": 0.004, "inverse_capacitance_m2_per_F": 0.02}, "electronic_permittivity": 5.12, "inverse_interface_capacitance_m2_per_F": -0.3, "added_oxide_thickness_A": -0.1}, "bulk_crystal": {"method": "The dielectric response of the film's bulk crystal in r²SCAN+rVV10, along the film's normal, at 0 K and in a fixed cell", "program": "our DFT code", "known_error": "Against measurements, the electronic value was 5% too high on average (41 crystals). The static one was a median of 5% off (43), but up to 60% too high where a mode is soft, and over three times too high in rutile.", "warnings": ["Some of these results are doubtful; see the notes after them."], "pressure_at_this_lattice_GPa": -0.3, "static_permittivity": 49.9, "electronic_permittivity": 5.11, "notes_on_the_results": {"warnings": ["The static dielectric tensor may be off by 0.1% because a polar mode is soft. Rerun with .accuracy('high') and without any SCF tolerance, then compare the two tensors."]}}, "structure": {"about": "As relaxed above. The first 96 atoms are the film's.", "cell_in_the_plane_A": [[-7.192, 0.0], [-3.596, -6.323]], "symbols": "O O Zr Zr O O O O Zr Zr O O O O Zr Zr O O O O Zr Zr O O O O Zr Zr O O O O Zr Zr O O O O Zr Zr O O O O Zr Zr O O O O Zr Zr O O O O Zr Zr O O O O Zr Zr O O O O Zr Zr O O O O Zr Zr O O O O Zr Zr O O O O Zr Zr O O O O Zr Zr O O Ir Ir Ir Ir Ir Ir Ir Ir Ir Ir Ir Ir Ir Ir Ir Ir Ir Ir Ir Ir Ir Ir Ir Ir Ir Ir Ir Ir Ir Ir Ir Ir Ir Ir Ir", "positions_A": "-5.41 -2.63 39.17; -7.19 -6.12 38.97; -7.17 -3.81 38.23; -5.39 -0.75 38.35; -5.38 -4.70 37.67; -7.20 -1.93 37.42; -5.40 -0.53 36.27; -7.18 -4.07 36.01; -7.19 -1.76 35.36; -5.39 -4.96 35.42; -5.39 -2.64 34.79; -7.19 -6.19 34.52; -5.39 -4.77 33.33; -7.19 -2.02 33.03; -7.19 -6.04 32.43; -5.39 -2.89 32.45; -5.39 -0.57 31.85; -7.19 -4.16 31.56; -5.39 -2.71 30.38; -7.19 -6.30 30.08; -7.19 -3.99 29.49; -5.39 -0.84 29.49; -5.39 -4.85 28.91; -7.19 -2.11 28.61; -5.39 -0.66 27.43; -7.18 -4.26 27.13; -7.19 -1.95 26.54; -5.39 -5.12 26.55; -5.39 -2.79 25.93; -7.18 -0.07 25.65; -5.39 -4.95 24.48; -7.20 -2.21 24.18; -7.19 -6.22 23.59; -5.39 -3.06 23.60; -5.39 -0.79 23.04; -7.17 -4.34 22.70; -5.39 -2.89 21.49; -7.13 -0.16 21.23; -7.18 -4.20 20.63; -5.39 -1.03 20.67; -5.39 -5.12 20.29; -7.28 -2.30 19.75; -5.39 -0.92 18.64; -7.04 -4.51 18.29; -7.22 -2.06 17.72; -5.41 -5.29 17.36; -5.48 -2.89 16.88; -6.87 -0.15 16.78; -1.82 -2.63 39.17; -3.59 -6.12 38.97; -3.58 -3.81 38.23; -1.80 -0.75 38.35; -8.98 -4.70 37.67; -3.60 -1.93 37.42; -1.80 -0.53 36.27; -3.59 -4.07 36.01; -3.59 -1.76 35.36; -8.98 -4.96 35.42; -1.79 -2.64 34.79; -3.60 -6.19 34.52; -8.99 -4.77 33.33; -3.59 -2.02 33.03; -3.59 -6.04 32.43; -1.79 -2.89 32.45; -1.79 -0.57 31.85; -3.59 -4.16 31.56; -1.80 -2.71 30.38; -3.59 -6.30 30.08; -3.59 -3.99 29.49; -1.79 -0.83 29.50; -8.99 -4.84 28.90; -3.59 -2.11 28.61; -1.79 -0.66 27.43; -3.60 -4.25 27.13; -3.59 -1.95 26.54; -8.99 -5.11 26.54; -1.79 -2.81 25.97; -3.60 -0.07 25.65; -8.99 -4.94 24.46; -3.58 -2.21 24.18; -3.60 -6.23 23.59; -1.79 -3.07 23.57; -1.80 -0.73 22.94; -3.61 -4.34 22.71; -1.79 -2.91 21.53; -3.65 -0.15 21.23; -3.62 -4.18 20.64; -1.79 -0.98 20.61; -9.00 -4.98 19.91; -3.49 -2.28 19.75; -1.74 -0.74 18.44; -3.78 -4.42 18.27; -3.62 -2.17 17.72; -8.99 -5.25 17.76; -1.79 -3.10 17.39; -3.79 -0.33 16.78; -5.40 -1.16 6.00; -10.02 -6.28 8.15; -8.49 -5.97 10.34; -5.39 -1.15 12.61; -10.06 -6.24 14.76; -4.89 -3.87 6.00; -5.91 -2.66 8.15; -4.36 -2.35 10.34; -4.87 -3.85 12.52; -5.89 -2.70 14.78; -2.84 -2.06 6.00; -3.86 -0.86 8.15; -2.31 -0.55 10.34; -2.84 -2.04 12.54; -3.80 -0.81 14.76; -9.51 -4.77 6.00; -3.35 -3.57 8.15; -8.99 -3.26 10.32; -9.50 -4.78 12.55; -3.31 -3.56 14.67; -7.46 -2.97 6.00; -1.29 -1.76 8.15; -6.93 -1.46 10.34; -7.43 -2.95 12.55; -1.29 -1.76 14.67; -6.95 -5.68 6.00; -7.97 -4.47 8.15; -6.42 -4.16 10.34; -6.94 -5.67 12.52; -7.96 -4.44 14.68; -0.78 -0.26 6.00; -5.40 -5.37 8.15; -3.85 -5.07 10.34; -0.76 -0.25 12.53; -5.39 -5.35 14.67"}, "run_times": ["structure search with the learned potential PET-MAD and D3 (131 atoms): 208 s on 16 vCPUs (AMD EPYC).", "r²SCAN+rVV10 relaxation of the stack in our DFT code (131 atoms): 666 s on 16 vCPUs (AMD EPYC).", "r²SCAN+rVV10 gating of the stack with frozen ions in our DFT code (131 atoms): 831 s on 16 vCPUs (AMD EPYC).", "r²SCAN+rVV10 gating of the stack with relaxed ions in our DFT code (131 atoms): 5,045 s on 32 vCPUs (AMD EPYC).", "r²SCAN+rVV10 dielectric response of the bulk crystal in our DFT code (6 atoms): 16 s on 16 vCPUs (AMD EPYC)."]}